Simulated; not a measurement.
{"formula": "W2Rh5Ir", "space_group": "Amm2", "property": "relaxed structure and formation energy", "method": {"name": "r²SCAN", "program": "dft", "known_error": "On alloys and other crystals with few anions or none in our tests, it missed measured formation enthalpies by 0.05 eV per atom and volumes by 1.5% on average. Its competing phases and elements may have used any of our builds. Put on one zero, their energies agreed within 0.13 meV per atom in nine of ten, but about one magnetic run in fifty ended in another state."}, "notes": ["A learned potential took the relaxation's first steps, and DFT finished it. No distortion of lower symmetry was looked for, except any that an order of spins or orbitals brings, so the crystal may be unstable against one.", "The values with spin–orbit coupling rest on a further run, with no atom moved. All the others leave it out.", "The hull is built from a list of measured and predicted phases of these elements, in the same method. Most of those were relaxed by a learned potential and then loosely by DFT, which in a few left the potential's cell as it was.", "In our tests the cohesive energies of 22 transition metals missed by 0.4 eV per atom on average, and a compound carries its elements' errors in proportion.", "The states at the Fermi level are averaged over about 0.1 eV.", "A label such as W1 counts that element's sites, in the structure's order.", "The formation energy is relative to bcc W, fcc Rh and fcc Ir.", "Our list of phases has no other structure of this formula, so none was compared."], "values": {"formation_energy_eV_per_atom": -0.301, "energy_above_hull_meV_per_atom": 0, "cohesive_energy_eV_per_atom": 6.58, "band_gap_eV": 0.0, "states_at_fermi_level_per_eV_per_atom": 0.73, "unenhanced_sommerfeld_coefficient_mJ_per_K2_per_mol_of_atoms": 1.73, "density_g_per_cm3": 15.81, "volume_Å3_per_atom": 14.11, "magnetic_order": "none", "formation_energy_with_spin_orbit_eV_per_atom": -0.295, "band_gap_with_spin_orbit_eV": 0.0, "states_at_fermi_level_with_spin_orbit_per_eV_per_atom": 0.73, "dimensions_of_bonding": 3, "is_polar": true, "nearest_neighbours_Å": {"Rh–Rh": 2.68, "W–Rh": 2.68, "W–Ir": 2.69}, "neighbours": {"W1": "10 Rh (4 at 2.69, 4 at 2.73 and 2 at 2.74 Å) and 2 Ir at 2.69 Å [anticuboctahedron]", "W2": "10 Rh at 2.68 to 2.74 Å and 2 Ir at 2.73 Å [anticuboctahedron]", "Rh1": "4 W (2 at 2.68 and 2 at 2.73 Å) and 8 Rh (4 at 2.69, 2 at 2.73 and 2 at 2.74 Å) [anticuboctahedron]", "Rh2": "6 Rh (2 at 2.68, 2 at 2.73 and 2 at 2.74 Å), 2 Ir at 2.69 Å and 4 W (2 at 2.69, 1 at 2.73 and 1 at 2.74 Å) [anticuboctahedron]", "Rh3": "6 Rh at 2.68 to 2.74 Å, 4 W (2 at 2.69, 1 at 2.73 and 1 at 2.74 Å) and 2 Ir at 2.73 and 2.75 Å [anticuboctahedron]", "Ir": "4 W (2 at 2.69 and 2 at 2.73 Å) and 8 Rh (4 at 2.69, 2 at 2.73 and 2 at 2.75 Å) [anticuboctahedron]"}, "shortest_distances_of_other_pairs_Å": {"W–W": 3.83}, "lowest_mixture_of_other_formulas": [{"formula": "WRh3", "space_group": "P6_3/mmc", "share_of_atoms": 0.5, "formation_energy_eV_per_atom": -0.28, "structure_is_from": "the Materials Project"}, {"formula": "WRh2Ir", "space_group": "Ama2", "share_of_atoms": 0.5, "formation_energy_eV_per_atom": -0.32, "structure_is_from": "OQMD"}], "energy_above_that_mixture_meV_per_atom": -1}, "structure": {"cell": {"a": 4.351, "b": 5.466, "c": 9.492}, "sites": [["W", "2a", 0, 0, 0], ["W", "2b", 0.5, 0, 0.335], ["Rh", "2a", 0, 0, 0.4993], ["Rh", "4d", 0, 0.2496, 0.2497], ["Rh", "4e", 0.5, 0.2494, 0.0844], ["Ir", "2b", 0.5, 0, 0.8334]], "relaxed_in": "r²SCAN", "before_relaxation": {"source": "a calculated one from the Open Quantum Materials Database", "space_group": "Amm2", "cell": {"a": 4.383, "b": 5.507, "c": 9.556}, "sites": [["W", "2a", 0, 0, 0], ["W", "2b", 0.5, 0, 0.3345], ["Rh", "2a", 0, 0, 0.4993], ["Rh", "4d", 0, 0.2495, 0.2499], ["Rh", "4e", 0.5, 0.2494, 0.0841], ["Ir", "2b", 0.5, 0, 0.8334]]}}, "notes_on_the_results": {"notes": ["The relaxed crystal is itself among the listed phases, one from OQMD.", "No lower state came from starting with parallel or opposed spins."]}, "run_times": {"relaxation_and_ground_state": ["The learned potential PET-MAD, first guess at the structure, which DFT may not use (8 atoms): 13 s on 4 vCPUs (Intel Xeon).", "r²SCAN single point, 11 runs (8 atoms): from 12 s (300 k-points, light settings) to 45 s (864 k-points) on 4 vCPUs, summing to 5.0 min.", "r²SCAN relaxation, 2 runs (8 atoms): 12 s (320 k-points, 5 steps) and 13 s (864 k-points, 3 steps) on 16 vCPUs (AMD EPYC).", "r²SCAN single point with band energies (8 atoms, 441 k-points, bands at 317 k-points): 16 s on 16 vCPUs (AMD EPYC).", "r²SCAN single point with density of states (8 atoms, 189 k-points, 1,512-point k-mesh for the density of states): 32 s on 4 vCPUs (AMD EPYC).", "r²SCAN+SOC single point with density of states (8 atoms, 189 k-points, 1,512-point k-mesh for the density of states): 36 s on 16 vCPUs (AMD EPYC).", "Together these used 43 vCPU-minutes."]}}